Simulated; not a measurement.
{"formula": "C10H14Cl2N10O", "space_group": "P2/c", "property": "Bader charges", "method": {"name": "r²SCAN+rVV10, with Bader's analysis of the density", "program": "our DFT code", "known_error": "In our tests on over 100 crystals, our DFT code's and VASP's mean charges of an element differed by 0.01 e in the median, and by about 0.3 e at most, in perchlorates, where our DFT code's match a calculation with all the electrons."}, "notes": ["Sites are numbered by element in the order of the structure's list, and are given only where an element's atoms differ by 0.05 e or more.", "A Bader charge is not an oxidation state: in a salt it's usually smaller, and in an alloy it also counts how the atoms share the space.", "Our own script averages the atoms' charges, and gives any maximum of the density on a bond between two like atoms of a non-metal or metalloid to those atoms.", "The remaining notes are on the crystal's structure and ground state.", "In a crystal of molecules, the gap in r²SCAN+rVV10 was typically 35 to 45% narrower than by G₀W₀ in our tests."], "values": {"mean_charges_e": {"C": 1.0, "H": 0.43, "O": -1.24, "N": -1.32, "Cl": -0.77}, "charges_of_unlike_sites_e": {"C1": 1.16, "C2": 0.52, "C3": 1.17, "C4": 1.08, "C5": 1.05, "H1": 0.52, "H2": 0.49, "H3": 0.6, "H4": 0.54, "H5": 0.17, "H6": 0.17, "H7": 0.53, "N1": -1.35, "N2": -1.35, "N3": -1.27, "N4": -1.28, "N5": -1.36}, "mean_basin_volumes_Å3": {"C": 7.4, "H": 3.4, "O": 18.7, "N": 14.9, "Cl": 35.8}}, "structure": {"cell": {"a": 8.583, "b": 4.793, "c": 18.949, "beta": 112.09}, "sites": [["C", "4g", 0.1177, 0.0993, 0.435], ["C", "4g", 0.2058, 0.1263, 0.5139], ["C", "4g", 0.3109, 0.2733, 0.942], ["C", "4g", 0.3081, 0.2347, 0.6312], ["C", "4g", 0.3408, 0.0533, 0.0485], ["H", "4g", 0.0579, 0.4054, 0.0818], ["H", "4g", 0.0745, 0.219, 0.1636], ["H", "4g", 0.0914, 0.3915, 0.752], ["H", "4g", 0.1152, 0.1456, 0.8449], ["H", "4g", 0.3316, 0.3363, 0.6854], ["H", "4g", 0.3436, 0.4288, 0.9082], ["H", "4g", 0.495, 0.0754, 0.3354], ["O", "2e", 0, 0.7368, 0.25], ["N", "4g", 0.0102, 0.2544, 0.1068], ["N", "4g", 0.1771, 0.1086, 0.9027], ["N", "4g", 0.1866, 0.3053, 0.5666], ["N", "4g", 0.398, 0.2543, 0.015], ["N", "4g", 0.4038, 0.02, 0.6233], ["Cl", "4g", 0.2803, 0.3079, 0.2752]], "relaxed_in": "r²SCAN+rVV10", "starting_structure": "a measured one from the Crystallography Open Database"}, "ground_state": {"method": "r²SCAN+rVV10", "program": "our DFT code", "energy_above_hull_meV_per_atom": 119, "magnetic_order": "none"}, "run_times": {"this_property": ["Our DFT code, r²SCAN+rVV10 single point with Bader charges (74 atoms, 70 k-points): 81 s on 16 vCPUs (Intel Xeon)."]}}